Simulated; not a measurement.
{"formula": "NbSbO5", "space_group": "C2/c", "property": "orbital make-up of the electronic states", "method": {"name": "r²SCAN, with Löwdin's projections of the states", "program": "our DFT code", "known_error": "In our tests on 61 crystals, our DFT code and VASP agreed within 0.05 eV on a centre and 1 point on a share nine times in ten, but another choice of orbitals often changes a share by 10 to 60% of itself, and typically moves a centre by 0.1 eV, or by 0.3 for an early metal's d and 0.7 for a metal's p."}, "notes": ["Our DFT code projects the states on free atoms' orbitals, made orthogonal by Löwdin's method, and our own script averages over energy, so counts and shares are approximate.", "A shell's centre is the mean energy of the middle 80% of its filled states, over all its element's atoms, and its marks are the means around their 10% and 90% points. Its count includes its share of the bonds, so a formally empty shell has one too.", "What a shell has below the lowest energy that is counted, as in the 2s bands of N, O and F, is left out, so its count can be short.", "Energies are from the valence-band top, and states are counted down to −12 eV, or −17 for Sb 5s. A shell may have gaps between its marks, so its centre is a mean and needn't be a level. Weight in a distant band can pull a mark far out, and the centre too.", "The shares of the highest filled and the lowest empty state are means over any states that are degenerate with them. Those within 0.3 eV can differ, since a flatter band nearby can outweigh that state.", "The rest of the states lies in shells that aren't named, such as most elements' outer s, or in no orbital, as between the atoms. Most metals' empty p shells aren't projected on, so their neighbours' counts and shares take in part of that weight.", "These states are calculated without spin–orbit coupling, which would split Sb 5p.", "The remaining notes are on the crystal's structure and ground state.", "The gap in r²SCAN is typically 20 to 30% too narrow, by our tests."], "caution": "The crystal's structure or ground state is in some doubt; see the notes after the results.", "values": {"filled_shells": {"Nb 4d": {"electrons_per_atom": 2.5, "centre_eV": -3.99, "lower_mark_eV": -6.3, "upper_mark_eV": -2.1}, "Sb 5s": {"electrons_per_atom": 0.6, "centre_eV": -8.68, "lower_mark_eV": -9.5, "upper_mark_eV": -5.9}, "Sb 5p": {"electrons_per_atom": 1.0, "centre_eV": -5.37, "lower_mark_eV": -7.1, "upper_mark_eV": -2.8}, "O 2p": {"electrons_per_atom": 4.9, "centre_eV": -2.82, "lower_mark_eV": -6.1, "upper_mark_eV": -0.8}}, "shares_within_0.3_eV_of_the_valence_band_top_percent": {"O 2p": 98, "Nb 4d": 1, "the rest": 1}, "shares_within_0.3_eV_of_the_conduction_band_bottom_percent": {"Nb 4d": 69, "Sb 5s": 11, "O 2p": 8, "Sb 5p": 1, "the rest": 11}, "shares_of_the_highest_filled_state_percent": {"O 2p": 99, "Nb 4d": 1, "the rest": 1}, "shares_of_the_lowest_empty_state_percent": {"Nb 4d": 66, "Sb 5s": 15, "O 2p": 5, "Sb 5p": 1, "the rest": 13}}, "structure": {"cell": {"a": 8.438, "b": 6.194, "c": 7.24, "beta": 115.18}, "sites": [["Nb", "4e", 0, 0.4706, 0.25], ["Sb", "4a", 0, 0, 0], ["O", "4e", 0, 0.1238, 0.25], ["O", "8f", 0.0139, 0.3111, 0.9551], ["O", "8f", 0.2472, 0.4673, 0.3657]], "relaxed_in": "r²SCAN", "starting_structure": "a calculated one from the Alexandria database"}, "ground_state": {"method": "r²SCAN", "program": "our DFT code", "energy_above_hull_meV_per_atom": 23, "magnetic_order": "none"}, "notes_on_the_results": {"notes": ["The remaining notes are on the crystal's structure and ground state.", "The crystal lies 23 meV per atom above another structure of this formula, one from our own calculations in space group P-1."]}, "run_times": {"this_property": ["Our DFT code, r²SCAN single point with density of states (14 atoms, 100 k-points, 1,296-point k-mesh for the density of states): 23 s on 16 vCPUs (AMD EPYC)."]}}